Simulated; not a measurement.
{"material": "amorphous SiO₂/largely crystalline HfO₂ with an oxide layer of 75% La and 25% Tc", "family": "dipole layers between amorphous silica and largely crystalline hafnia", "design": {"dopant": "La", "codopant": "Tc", "share": 25}, "added_cations_1e14_per_cm2": {"La": 5.44, "Tc": 1.81}, "method": "Learned potentials made this structure. NEP89 quenched the two films, and PET-MAD relaxed them, and then, with every mass set to 25 u, melted the middle of the stack at 5000 K, held it at 3200 K for 4.5 ps, cooled it to 1400 K in 9 ps and then to 100 K, and relaxed it. r²SCAN at 500 eV (PAW, Γ point, dipole correction) then relaxed it for up to 12 steps, towards 0.12 eV/Å. Atoms tagged 0 stayed where the potentials put them, and those tagged 2 moved as one body. The undoped stacks' and crystalline oxides' values were calculated beforehand in the DFT code, with the same PAW files. A threshold shift is the vacuum step of a blank, which is the same stack with a layer of HfO₂, less this stack's. In trials with Tc alone, no chain of bonds joined the silica to the hafnia in 8 of 11 cells. The shift of such a cell is that of two separate faces with the oxide between them, and not of a bonded gate stack.", "check_against_measurements": "This method missed its check: for six elements, differences between mean shifts were 0.32 V off, where 0.25 was allowed and predicting no change gives 0.44. That supports a large change's direction, and not its size. The other quantities are unchecked. No measured shift was compared for Tc.", "limits": "There is no silicon channel, gate metal or fixed charge, and the layer was put at the interface by hand. The potentials have no explicit long-range electrostatics. PET-MAD's energies favour large dipoles more than r²SCAN's do, so it probably exaggerates differences between layers. The slab's free faces can set its gap. The melt's height is fixed by an assumed volume for each oxide, which the added thickness mostly repeats.", "note": "This is one small glass. Its step scatters from glass to glass by 0.6 to 1.2 V, depending on the layer, so only the mean of many is a prediction. A state's shares are as the DFT code divides it among the atoms, and another division would give other shares.", "zero_of_the_shifts": "The blank only adds HfO₂ to HfO₂, which should shift nothing, yet its vacuum step lies 0.26 ± 0.05 V from that of the stack with no layer, for an unknown cause. So the zero of these shifts is unsure by about that much, and those from the blank were mostly more negative than the measured ones.", "threshold_shift_of_all_cells_V": {"mean": -0.511, "standard_error": 0.071, "cells": 113, "mean_from_the_stack_with_no_layer": -0.247}, "r2SCAN": {"vacuum_step_hafnia_less_silica_eV": -1.173, "slab_gap_eV": 0.997, "highest_filled_state_shares": {"Si": 0.04, "O": 0.95, "Hf": 0.0, "La": 0.01, "Tc": 0.0}, "lowest_empty_state_shares": {"Si": 0.0, "O": 0.49, "Hf": 0.01, "La": 0.01, "Tc": 0.49}, "threshold_shift_V": -0.909, "largest_force_left_eV_per_angstrom": 0.176, "dopants": {"La": {"effective_coordination_number": 4.87, "oxygen_bond_angstrom": 2.366, "share_of_its_oxygens_on_Si": 0.41, "share_of_its_oxygens_on_Hf": 0.55}, "Tc": {"effective_coordination_number": 3.98, "oxygen_bond_angstrom": 1.744, "share_of_its_oxygens_on_Si": 0.11, "share_of_its_oxygens_on_Hf": 0.33}}, "Si_O_Si_bridges": 42, "oxygens_on_one_Si": 12, "O_O_bonds": 0}, "structure_from_the_learned_potentials": {"cell_angstrom": [10.5, 10.5, 30.0], "elements": "Si Si Si O O Si O Si O O O O O Si O Si O Si O O O Si O O Si O O O O O Si Si Si O Si Si O Si O O O O Si O Si O O O O O Si Si O O O Si Si O O O Si O O Si O O O O O O O O Hf O O O Hf O O O O O O O O O O O Hf Hf O O O O Hf O Hf Hf Hf Hf Hf O O O O Hf O Hf O Hf Hf O O O O Hf O O Hf O Hf Hf Hf O O Hf Hf O Hf Hf O O O O Hf O O O O O O O O O La O La La O Tc O O La O O O O O O O La O Tc O La O O O", "tags": "100000100111101010100010000011111100110000011010001111111110111101101000122212212212222111111221112121211212122211211122211221112212212111221221111111111111111111111111", "positions_angstrom": [[4.654, 7.613, 11.196], [4.351, 6.326, 8.689], [2.448, 8.462, 7.84], [2.838, 4.144, 6.0], [7.627, 9.33, 5.142], [5.653, 1.527, 7.589], [5.399, 0.478, 8.781], [7.677, 0.293, 5.837], [6.146, 0.677, 6.27], [1.615, 4.291, 10.424], [7.12, 4.946, 11.617], [4.018, 6.438, 10.25], [2.832, 0.94, 12.638], [7.079, 5.138, 5.942], [9.734, 8.88, 9.767], [1.261, 4.443, 6.25], [9.514, 3.8, 9.839], [0.442, 7.311, 6.191], [4.398, 9.084, 10.538], [1.574, 8.473, 6.456], [0.241, 3.421, 5.449], [9.214, 2.897, 5.765], [9.535, 1.988, 15.672], [8.537, 1.519, 5.106], [8.112, 7.9, 5.772], [5.745, 7.101, 8.53], [7.882, 7.853, 7.393], [10.353, 6.924, 7.641], [0.608, 0.438, 11.078], [5.547, 1.696, 11.736], [0.072, 7.589, 9.144], [9.645, 10.33, 10.56], [7.522, 6.48, 11.374], [0.138, 6.214, 9.965], [7.291, 6.694, 8.382], [4.309, 4.074, 6.678], [2.512, 7.584, 14.609], [3.591, 8.547, 15.46], [3.362, 9.729, 8.188], [4.557, 2.524, 6.991], [8.149, 4.062, 5.381], [8.451, 0.153, 7.254], [8.473, 1.536, 8.123], [8.674, 7.042, 12.331], [4.117, 10.304, 9.5], [7.405, 5.312, 7.534], [1.516, 8.321, 9.141], [3.285, 7.091, 7.754], [7.002, 2.208, 8.193], [9.685, 7.836, 5.338], [3.199, 6.379, 13.659], [1.215, 1.182, 12.45], [8.0, 6.639, 9.795], [3.546, 3.317, 11.817], [6.925, 6.914, 16.394], [2.804, 0.581, 17.067], [3.955, 1.734, 11.655], [8.926, 1.01, 9.619], [1.059, 2.82, 12.5], [4.376, 4.826, 8.113], [2.077, 3.979, 11.924], [6.213, 7.45, 11.499], [0.335, 0.484, 13.652], [0.331, 4.62, 9.452], [0.984, 4.418, 7.869], [3.429, 1.062, 10.231], [2.17, 5.282, 12.983], [9.368, 2.627, 7.363], [3.837, 7.353, 12.552], [7.318, 6.586, 5.208], [1.026, 5.926, 5.612], [5.529, 4.662, 5.753], [1.13, 9.963, 20.778], [3.754, 6.427, 23.072], [6.241, 1.181, 24.831], [3.754, 9.927, 23.073], [6.601, 2.905, 20.804], [6.284, 6.428, 22.874], [1.036, 6.423, 22.895], [7.677, 4.665, 21.019], [6.24, 4.678, 24.828], [3.442, 1.173, 24.892], [5.131, 4.705, 21.2], [8.681, 8.175, 24.894], [0.996, 4.674, 24.851], [6.241, 8.184, 24.824], [9.011, 2.92, 23.079], [7.243, 1.084, 14.552], [6.551, 9.856, 20.694], [5.005, 5.682, 16.494], [5.18, 8.087, 21.102], [10.343, 4.599, 21.225], [2.744, 9.788, 16.091], [6.283, 9.934, 22.87], [2.293, 6.424, 24.474], [7.883, 6.415, 19.1], [1.295, 6.425, 20.776], [9.078, 4.743, 19.546], [10.128, 1.172, 23.374], [9.115, 8.116, 19.611], [7.534, 9.925, 24.459], [5.139, 10.13, 19.284], [1.038, 9.925, 22.893], [10.35, 8.185, 21.288], [2.387, 4.638, 21.107], [2.293, 2.923, 24.474], [4.234, 5.64, 14.666], [10.126, 4.672, 23.377], [6.342, 4.198, 16.357], [7.534, 6.425, 24.461], [2.293, 9.924, 24.475], [9.01, 9.923, 23.077], [2.413, 1.1, 20.962], [2.588, 2.948, 19.187], [6.286, 2.923, 22.871], [1.185, 2.906, 20.784], [7.226, 1.123, 17.176], [5.141, 1.257, 21.268], [7.534, 2.921, 24.46], [3.441, 8.174, 24.89], [4.872, 4.677, 23.355], [3.797, 4.677, 19.592], [6.469, 6.417, 20.692], [1.038, 2.918, 22.892], [3.756, 2.926, 23.075], [6.074, 2.647, 17.473], [3.907, 1.232, 19.625], [8.823, 10.037, 11.906], [4.871, 8.178, 23.353], [4.873, 1.177, 23.354], [7.684, 8.108, 21.057], [0.997, 8.176, 24.851], [8.68, 4.671, 24.892], [10.364, 6.394, 19.374], [10.127, 8.175, 23.376], [8.888, 9.778, 14.846], [10.398, 1.236, 21.164], [3.744, 4.457, 17.378], [0.997, 1.176, 24.851], [8.683, 1.171, 24.893], [9.31, 6.606, 15.008], [9.011, 6.424, 23.082], [3.44, 4.676, 24.889], [5.164, 2.913, 19.297], [1.471, 3.752, 17.228], [4.945, 9.129, 14.828], [9.041, 1.09, 18.785], [10.001, 8.504, 13.168], [4.283, 1.344, 17.269], [8.65, 6.518, 16.578], [7.646, 3.219, 18.87], [10.489, 3.216, 19.03], [7.537, 2.895, 11.037], [7.747, 9.541, 18.973], [9.336, 5.037, 17.226], [4.127, 7.593, 16.705], [5.227, 6.123, 18.979], [2.576, 10.456, 18.593], [8.932, 2.196, 12.97], [7.612, 1.163, 20.662], [6.755, 9.679, 16.038], [10.415, 9.714, 19.214], [8.975, 1.121, 14.326], [9.308, 7.941, 17.303], [3.822, 8.171, 19.032], [1.695, 1.67, 16.675], [2.504, 6.153, 19.113], [2.28, 8.281, 20.717]]}, "structure_after_r2SCAN": {"cell_angstrom": [10.5, 10.5, 30.0], "elements": "Si Si Si O O Si O Si O O O O O Si O Si O Si O O O Si O O Si O O O O O Si Si Si O Si Si O Si O O O O Si O Si O O O O O Si Si O O O Si Si O O O Si O O Si O O O O O O O O Hf O O O Hf O O O O O O O O O O O Hf Hf O O O O Hf O Hf Hf Hf Hf Hf O O O O Hf O Hf O Hf Hf O O O O Hf O O Hf O Hf Hf Hf O O Hf Hf O Hf Hf O O O O Hf O O O O O O O O O La O La La O Tc O O La O O O O O O O La O Tc O La O O O", "tags": "100000100111101010100010000011111100110000011010001111111110111101101000122212212212222111111221112121211212122211211122211221112212212111221221111111111111111111111111", "positions_angstrom": [[4.63, 7.6, 11.218], [4.351, 6.326, 8.689], [2.448, 8.462, 7.84], [2.838, 4.144, 6.0], [7.627, 9.33, 5.142], [5.653, 1.527, 7.589], [5.381, 0.498, 8.798], [7.677, 0.293, 5.837], [6.146, 0.677, 6.27], [1.44, 4.006, 10.274], [7.037, 5.027, 11.65], [4.039, 6.415, 10.254], [2.757, 0.904, 12.63], [7.079, 5.138, 5.942], [9.719, 8.838, 9.809], [1.261, 4.443, 6.25], [9.325, 3.882, 9.702], [0.442, 7.311, 6.191], [4.355, 9.071, 10.556], [1.574, 8.473, 6.456], [0.241, 3.421, 5.449], [9.214, 2.897, 5.765], [8.944, 1.804, 15.252], [8.537, 1.519, 5.106], [8.112, 7.9, 5.772], [5.745, 7.101, 8.53], [7.882, 7.853, 7.393], [10.353, 6.924, 7.641], [0.575, 0.39, 11.05], [5.451, 1.72, 11.711], [0.072, 7.564, 9.155], [9.607, 10.31, 10.564], [7.503, 6.537, 11.395], [0.172, 6.171, 9.95], [7.291, 6.694, 8.382], [4.309, 4.074, 6.678], [1.964, 7.426, 14.204], [2.883, 8.231, 15.365], [3.362, 9.729, 8.188], [4.557, 2.524, 6.991], [8.149, 4.062, 5.381], [8.451, 0.153, 7.254], [8.473, 1.536, 8.123], [8.694, 7.053, 12.336], [4.099, 10.298, 9.508], [7.405, 5.312, 7.534], [1.507, 8.315, 9.137], [3.285, 7.091, 7.754], [7.002, 2.208, 8.193], [9.685, 7.836, 5.338], [2.871, 6.251, 13.419], [1.137, 1.117, 12.442], [7.976, 6.664, 9.811], [3.403, 3.282, 11.771], [5.886, 6.292, 16.217], [1.815, 0.128, 16.86], [3.863, 1.715, 11.641], [8.894, 0.987, 9.621], [0.94, 2.746, 12.504], [4.376, 4.826, 8.113], [1.899, 3.864, 11.783], [6.2, 7.528, 11.552], [0.218, 0.42, 13.596], [0.224, 4.587, 9.37], [0.984, 4.418, 7.869], [3.359, 1.034, 10.216], [1.864, 5.299, 12.58], [9.368, 2.627, 7.363], [3.806, 7.242, 12.556], [7.318, 6.586, 5.208], [1.026, 5.926, 5.612], [5.529, 4.662, 5.753], [-0.069, 9.435, 20.706], [2.526, 5.914, 22.96], [5.013, 0.667, 24.719], [2.526, 9.413, 22.961], [5.373, 2.398, 20.7], [5.055, 5.914, 22.762], [-0.192, 5.91, 22.783], [6.463, 4.157, 20.894], [5.012, 4.165, 24.716], [2.213, 0.66, 24.78], [3.905, 4.212, 21.06], [7.453, 7.661, 24.782], [-0.233, 4.16, 24.739], [5.013, 7.67, 24.712], [7.782, 2.407, 22.968], [6.938, 0.648, 13.918], [5.386, 9.321, 20.607], [3.889, 5.207, 16.537], [3.993, 7.558, 20.963], [9.127, 4.074, 21.115], [1.88, 9.435, 15.765], [5.055, 9.421, 22.758], [1.064, 5.911, 24.362], [6.718, 5.9, 18.978], [0.117, 5.941, 20.675], [7.897, 4.217, 19.452], [8.9, 0.658, 23.262], [7.936, 7.586, 19.501], [6.306, 9.412, 24.347], [4.007, 9.661, 19.211], [-0.191, 9.412, 22.782], [9.147, 7.656, 21.177], [1.174, 4.119, 20.968], [1.064, 2.409, 24.362], [3.607, 5.41, 14.56], [8.897, 4.158, 23.265], [5.113, 3.633, 16.348], [6.305, 5.911, 24.349], [1.064, 9.411, 24.363], [7.782, 9.409, 22.966], [1.195, 0.563, 20.761], [1.425, 2.452, 19.062], [5.057, 2.41, 22.76], [0.006, 2.397, 20.664], [6.324, 0.625, 16.83], [3.886, 0.824, 21.16], [6.305, 2.408, 24.348], [2.213, 7.661, 24.779], [3.644, 4.163, 23.243], [2.579, 4.172, 19.441], [5.275, 5.893, 20.567], [-0.19, 2.405, 22.78], [2.528, 2.412, 22.964], [5.048, 2.033, 17.363], [2.742, 0.75, 19.472], [8.798, 10.019, 11.937], [3.643, 7.665, 23.241], [3.645, 0.663, 23.242], [6.502, 7.556, 20.956], [-0.232, 7.662, 24.74], [7.451, 4.158, 24.78], [9.203, 5.865, 19.256], [8.898, 7.661, 23.264], [8.729, 9.555, 14.618], [9.185, 0.718, 21.048], [2.39, 4.118, 17.179], [-0.231, 0.662, 24.739], [7.455, 0.657, 24.781], [8.263, 5.998, 14.904], [7.783, 5.91, 22.97], [2.212, 4.162, 24.777], [4.01, 2.424, 19.131], [0.234, 3.176, 17.03], [4.32, 8.777, 14.934], [7.91, 0.557, 18.818], [10.129, 8.417, 13.2], [3.238, 0.926, 17.142], [7.576, 5.98, 16.436], [6.511, 2.637, 18.794], [9.314, 2.69, 18.934], [7.388, 3.016, 10.895], [6.627, 9.058, 18.937], [8.166, 4.485, 17.135], [3.058, 7.172, 16.598], [4.075, 5.584, 18.774], [1.531, 9.934, 18.328], [8.78, 2.059, 12.608], [6.382, 0.65, 20.615], [6.399, 9.359, 15.444], [9.292, 9.161, 19.095], [8.666, 0.859, 13.861], [8.183, 7.435, 17.145], [2.661, 7.721, 18.926], [0.65, 1.146, 16.485], [1.37, 5.73, 19.074], [1.104, 7.804, 20.641]]}, "run_times": ["melt and quench of 2 cells with the learned potential PET-MAD, 64 runs (168 atoms): 2,134 to 11,784 s each on 4 vCPUs (AMD EPYC, Intel Xeon).", "r²SCAN relaxation, 128 runs (168 atoms): 155 to 1,141 s each on 16 vCPUs (AMD EPYC, Intel Xeon).", "HSE06 single point, 4 runs (168 atoms): 984 to 2,833 s each on 16 vCPUs (AMD EPYC, Intel Xeon)."]}